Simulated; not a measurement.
{"series": "surface segregation, as the dopant changes (its sublattice: Si sites; crystal: 4H-SiC; face: (000-1); cover: H)", "what_changes": "the dopant", "about": "These values are gathered from the members' own records, and the series may have further members that aren't given here. A pair of members is compared in the methods that have both. The methods disagree on it if two put it in opposite orders, each by more than any stated margin, and it's otherwise too close to tell if one is within that margin. Signs are counted likewise. A percentage is null where the mean size is within the margin. Agreement between methods doesn't show that they're right.", "quantities": [{"quantity": "the segregation energy from a deep layer to the lowest site in the outermost layer of the atoms that it replaces, with any cover left in place, in eV", "methods_and_checks": ["Plane-wave PAW DFT on slabs in VASP 6.6.1, with no zero-point terms. The structures were relaxed with r²SCAN+rVV10, and any other method is a single point on those. This sort of step missed our check against measurements. Against 6 measured segregation enthalpies on Si(001) and Ge(001), r²SCAN+rVV10 was off by 0.29 eV on average (53% of their mean size), and too low in 4. On the same structures the error was 0.30 eV (53%) in HSE06-D3(BJ), 0.26 eV (47%) in rev-vdW-DF2, 0.28 eV (51%) in RPBE. Of 9 differences over 0.3 eV between those cases, r²SCAN+rVV10 had the right sign in 8, and was off by 0.39 eV (72%) on average. The references are all one laboratory's, from growth that may not have reached equilibrium, and no compound was checked. These checks, and any counts of repeated searches, are from calculations in our DFT code, another code. On our DFT code's structures for 81 cases, VASP's barriers and energies differed from that code's by a mean 0.016 eV in r²SCAN+rVV10 (1.4% of their mean size), by 0.009 eV or less in HSE06-D3(BJ) and RPBE (under 1%), and by 0.031 eV in rev-vdW-DF2 (3%). In the 38 quickest of 64 cases that were repeated whole, r²SCAN+rVV10's values differed by a median 0.013 eV (1%). But three of those searches ended with another path or site, and had values up to fourfold, or 1.5 eV, apart. RPBE has no dispersion term, so can put a state that dispersion binds, as it does a large adsorbed molecule, far too high. The methods' agreement is therefore also counted without it. "], "members": [{"member": "As", "note": "Its own record lists a doubt.", "r²SCAN+rVV10": 0.25, "HSE06-D3(BJ)": 0.23, "rev-vdW-DF2": 0.18, "RPBE": 0.19}, {"member": "Ga", "note": "Its own record lists a doubt.", "r²SCAN+rVV10": 0.13, "HSE06-D3(BJ)": 0.09, "rev-vdW-DF2": 0.11, "RPBE": 0.12}, {"member": "Ge", "r²SCAN+rVV10": -0.02, "HSE06-D3(BJ)": -0.04, "rev-vdW-DF2": -0.04, "RPBE": -0.04}, {"member": "N", "note": "Its own record lists a doubt.", "r²SCAN+rVV10": -0.89, "HSE06-D3(BJ)": -1.06, "rev-vdW-DF2": -0.87, "RPBE": -0.84}, {"member": "Sn", "r²SCAN+rVV10": -0.18, "HSE06-D3(BJ)": -0.16, "rev-vdW-DF2": -0.17, "RPBE": -0.16}], "agreement": {"margin": 0.03, "all methods but RPBE": {"on_each_member's_sign": {"agree": 4, "disagree": 0, "too_close_to_tell": 1}, "on_each_pair's_order": {"agree": 10, "disagree": 0}}, "all methods": {"on_each_member's_sign": {"agree": 4, "disagree": 0, "too_close_to_tell": 1}, "on_each_pair's_order": {"agree": 10, "disagree": 0}}, "HSE06-D3(BJ) against r²SCAN+rVV10": {"on_each_member's_sign": {"agree": 4, "disagree": 0, "too_close_to_tell": 1}, "on_each_pair's_order": {"agree": 10, "disagree": 0}, "mean_difference": -0.046, "mean_absolute_difference_as_percent_of_the_mean_size": 18.4, "mean_absolute_difference_in_changes_between_members_as_percent_of_their_mean_size": 15.4}, "rev-vdW-DF2 against r²SCAN+rVV10": {"on_each_member's_sign": {"agree": 4, "disagree": 0, "too_close_to_tell": 1}, "on_each_pair's_order": {"agree": 10, "disagree": 0}, "mean_difference": -0.016, "mean_absolute_difference_as_percent_of_the_mean_size": 9.5, "mean_absolute_difference_in_changes_between_members_as_percent_of_their_mean_size": 8.1}, "RPBE against r²SCAN+rVV10": {"on_each_member's_sign": {"agree": 4, "disagree": 0, "too_close_to_tell": 1}, "on_each_pair's_order": {"agree": 10, "disagree": 0}, "mean_difference": -0.004, "mean_absolute_difference_as_percent_of_the_mean_size": 10.9, "mean_absolute_difference_in_changes_between_members_as_percent_of_their_mean_size": 10.0}}}, {"quantity": "the segregation energy from a deep layer to the lowest site in the second outermost layer of the atoms that it replaces, with any cover left in place, in eV", "methods_and_checks": ["Plane-wave PAW DFT on slabs in VASP 6.6.1, with no zero-point terms. The structures were relaxed with r²SCAN+rVV10, and any other method is a single point on those. This sort of step missed our check against measurements. Against 6 measured segregation enthalpies on Si(001) and Ge(001), r²SCAN+rVV10 was off by 0.29 eV on average (53% of their mean size), and too low in 4. On the same structures the error was 0.30 eV (53%) in HSE06-D3(BJ), 0.26 eV (47%) in rev-vdW-DF2, 0.28 eV (51%) in RPBE. Of 9 differences over 0.3 eV between those cases, r²SCAN+rVV10 had the right sign in 8, and was off by 0.39 eV (72%) on average. The references are all one laboratory's, from growth that may not have reached equilibrium, and no compound was checked. These checks, and any counts of repeated searches, are from calculations in our DFT code, another code. On our DFT code's structures for 81 cases, VASP's barriers and energies differed from that code's by a mean 0.016 eV in r²SCAN+rVV10 (1.4% of their mean size), by 0.009 eV or less in HSE06-D3(BJ) and RPBE (under 1%), and by 0.031 eV in rev-vdW-DF2 (3%). In the 38 quickest of 64 cases that were repeated whole, r²SCAN+rVV10's values differed by a median 0.013 eV (1%). But three of those searches ended with another path or site, and had values up to fourfold, or 1.5 eV, apart. RPBE has no dispersion term, so can put a state that dispersion binds, as it does a large adsorbed molecule, far too high. The methods' agreement is therefore also counted without it. "], "members": [{"member": "As", "note": "Its own record lists a doubt.", "r²SCAN+rVV10": 0.06, "HSE06-D3(BJ)": 0.05, "rev-vdW-DF2": 0.06, "RPBE": 0.06}, {"member": "Ga", "note": "Its own record lists a doubt.", "r²SCAN+rVV10": 0.02, "HSE06-D3(BJ)": 0.02, "rev-vdW-DF2": 0.02, "RPBE": 0.01}, {"member": "Ge", "r²SCAN+rVV10": 0.03, "HSE06-D3(BJ)": 0.03, "rev-vdW-DF2": 0.03, "RPBE": 0.02}, {"member": "N", "note": "Its own record lists a doubt.", "r²SCAN+rVV10": -0.09, "HSE06-D3(BJ)": -0.12, "rev-vdW-DF2": -0.1, "RPBE": -0.08}, {"member": "Sn", "r²SCAN+rVV10": 0.0, "HSE06-D3(BJ)": 0.01, "rev-vdW-DF2": 0.01, "RPBE": 0.0}], "agreement": {"margin": 0.03, "all methods but RPBE": {"on_each_member's_sign": {"agree": 2, "disagree": 0, "too_close_to_tell": 3}, "on_each_pair's_order": {"agree": 5, "disagree": 0, "too_close_to_tell": 5}}, "all methods": {"on_each_member's_sign": {"agree": 2, "disagree": 0, "too_close_to_tell": 3}, "on_each_pair's_order": {"agree": 5, "disagree": 0, "too_close_to_tell": 5}}, "HSE06-D3(BJ) against r²SCAN+rVV10": {"on_each_member's_sign": {"agree": 2, "disagree": 0, "too_close_to_tell": 3}, "on_each_pair's_order": {"agree": 5, "disagree": 0, "too_close_to_tell": 5}, "mean_difference": -0.006, "mean_absolute_difference_as_percent_of_the_mean_size": 25.0, "mean_absolute_difference_in_changes_between_members_as_percent_of_their_mean_size": 27.3}, "rev-vdW-DF2 against r²SCAN+rVV10": {"on_each_member's_sign": {"agree": 2, "disagree": 0, "too_close_to_tell": 3}, "on_each_pair's_order": {"agree": 6, "disagree": 0, "too_close_to_tell": 4}, "mean_difference": 0.0, "mean_absolute_difference_as_percent_of_the_mean_size": 10.0, "mean_absolute_difference_in_changes_between_members_as_percent_of_their_mean_size": 12.1}, "RPBE against r²SCAN+rVV10": {"on_each_member's_sign": {"agree": 2, "disagree": 0, "too_close_to_tell": 3}, "on_each_pair's_order": {"agree": 6, "disagree": 0, "too_close_to_tell": 4}, "mean_difference": -0.002, "mean_absolute_difference_as_percent_of_the_mean_size": 15.0, "mean_absolute_difference_in_changes_between_members_as_percent_of_their_mean_size": 15.2}}}]}